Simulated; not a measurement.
{"formula": "Ba4Au3", "space_group": "C2/m", "property": "orbital make-up of the electronic states", "method": {"name": "r²SCAN, with Löwdin's projections of the states", "program": "our DFT code", "known_error": "In our tests on 61 crystals, our DFT code and VASP agreed within 0.05 eV on a centre and 1 point on a share nine times in ten, but another choice of orbitals often changes a share by 10 to 60% of itself, and typically moves a centre by 0.1 eV, or by 0.3 for an early metal's d and 0.7 for a metal's p."}, "notes": ["Our DFT code projects the states on free atoms' orbitals, made orthogonal by Löwdin's method, and our own script averages over energy, so counts and shares are approximate.", "A shell's centre is the mean energy of the middle 80% of its filled states, over all its element's atoms, and its marks are the means around their 10% and 90% points. Its count includes its share of the bonds, so a formally empty shell has one too.", "Energies are from the Fermi level, and states are counted down to −12 eV, or −17 for Ba 5p. A shell may have gaps between its marks, so its centre is a mean and needn't be a level. Weight in a distant band can pull a mark far out, and the centre too.", "Densities of states are of both spins, and are converged to about 5%, except beside narrow peaks and in dips. Those at the Fermi level are averaged over about 0.1 eV, so beside a steep edge they take in its tail.", "The rest of the states lies in shells that aren't named, such as most elements' outer s, or in no orbital, as between the atoms. Most metals' empty p shells aren't projected on, so their neighbours' counts and shares take in part of that weight.", "The empty d shell of Ba is projected on for the shares, and not for the counts.", "The d shell of Ba is wide enough to take in part of the neighbours' states, so its weight at the Fermi level can be too high.", "These states are calculated without spin–orbit coupling, which would split Au 5d and Ba 5p."], "structure": {"cell": {"a": 17.268, "b": 4.778, "c": 8.174, "beta": 118.41}, "sites": [["Ba", "4i", 0.131, 0, 0.4592], ["Ba", "4i", 0.3729, 0, 0.0338], ["Au", "2a", 0, 0, 0], ["Au", "4i", 0.2534, 0, 0.2525]], "relaxed_in": "r²SCAN", "starting_structure": "a calculated one from the Alexandria database"}, "values": {"filled_shells": {"Ba 5p": {"electrons_per_atom": 6.0, "centre_eV": -14.47, "lower_mark_eV": -14.6, "upper_mark_eV": -14.3}, "Au 5d": {"electrons_per_atom": 9.9, "centre_eV": -4.77, "lower_mark_eV": -5.0, "upper_mark_eV": -4.6}}, "states_at_the_fermi_level_per_eV_per_atom": 0.66, "mean_states_per_eV_per_atom_in_ranges_from_the_fermi_level": {"−1.5 to 0 eV": 0.48, "−0.3 to 0 eV": 0.56, "0 to 0.3 eV": 0.7, "0 to 1.5 eV": 1.36}, "shares_at_the_fermi_level_percent": {"Ba 5d": 60, "Au 5d": 1, "the rest": 38}, "states_at_the_fermi_level_per_eV_per_atom_of_its_element": {"Ba 5d": 0.69, "Au 5d": 0.02}}, "ground_state": {"method": "r²SCAN", "program": "our DFT code", "energy_above_hull_meV_per_atom": 23, "magnetic_order": "none"}, "notes_on_the_results": {"notes": ["Within 1.5 eV of the Fermi level the density of states, per eV and atom and averaged over about 0.1 eV, is highest (1.92) at +0.95 eV. Unaveraged, it is under 0.002, as in a gap or a very light band, from about −3.18 to −1.43 eV."]}, "run_times": {"this_property": ["Our DFT code, r²SCAN single point with density of states, 2 runs (7 atoms, 320 k-points, 2,025-point k-mesh for the density of states): 64 to 69 s each on 16 vCPUs (AMD EPYC).", "Of these, the runs added for the analysis of the shells (methods run: r²SCAN) used 17 vCPU-minutes.", "Of these, the runs added for the analysis of the Fermi level (methods run: r²SCAN) used 18 vCPU-minutes.", "A calculation may also rest on runs that weren't added for it."]}}